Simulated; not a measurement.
{"material": "amorphous Sb₃₈Ge₂₀Te₂₃Se₁₉", "nominal_atomic_percent": {"Ge": 20.0, "Sb": 38.0, "Se": 19.0, "Te": 23.0}, "how_its_cells_were_made": "A learned potential (a NEP) cooled 6 melts of about 100 atoms (starting temperature 1200 K) at 0.7 to 2.1 K/ps, under 0.3 GPa, and another, PET-MAD, annealed them. VASP, in r²SCAN+rVV10 without spin, then relaxed each glass's atoms and volume at 0 K. The melts were cooled under a load, which was chosen to bring six trial glasses near their measured densities. So fast a quench leaves more disorder than a real glass has, and the composition may really crystallise or unmix.", "cell": "Number 1 of 6. One cell's values scatter about the glass's.", "atoms_in_the_cell": {"Ge": 20, "Sb": 38, "Se": 19, "Te": 23}, "structure": {"method": "A learned potential's quench, last relaxed in r²SCAN+rVV10 by our DFT code.", "cubic_cell_side_angstrom": 14.618, "positions_angstrom": {"Ge": [[8.73, 13.75, 4.21], [5.78, 5.66, 8.65], [7.5, 0.15, 9.8], [9.21, 7.23, 3.05], [12.63, 7.58, 11.12], [6.49, 3.47, 9.55], [2.68, 3.8, 7.64], [10.19, 9.64, 12.8], [11.93, 0.94, 8.0], [4.57, 6.96, 10.34], [7.6, 7.06, 7.81], [13.41, 11.84, 0.97], [13.25, 4.01, 7.8], [0.64, 3.35, 3.91], [0.72, 5.35, 7.58], [3.1, 6.67, 13.44], [4.25, 2.1, 4.75], [0.51, 10.82, 8.32], [0.46, 7.65, 8.42], [0.84, 9.79, 4.32]], "Sb": [[0.03, 10.18, 13.83], [8.28, 8.48, 9.99], [6.52, 6.85, 3.58], [10.97, 11.02, 1.82], [11.05, 4.95, 9.09], [1.92, 0.57, 14.27], [8.36, 4.26, 1.11], [12.16, 0.65, 5.35], [6.08, 8.74, 1.3], [4.55, 11.4, 4.41], [3.55, 9.46, 10.25], [9.81, 12.73, 8.02], [5.39, 2.76, 1.14], [0.46, 3.77, 13.56], [7.24, 3.69, 12.26], [3.6, 6.14, 2.91], [12.7, 8.31, 7.25], [3.44, 9.39, 13.23], [9.98, 2.21, 9.36], [3.98, 2.33, 9.64], [1.08, 13.75, 4.37], [9.34, 1.5, 0.96], [10.47, 4.85, 2.94], [11.54, 2.89, 12.43], [12.76, 3.04, 0.57], [14.03, 11.55, 11.41], [5.6, 13.19, 13.45], [8.34, 10.33, 5.38], [1.02, 0.55, 11.52], [12.97, 14.08, 12.25], [8.0, 2.91, 7.35], [9.43, 5.4, 6.74], [6.2, 8.42, 5.97], [6.21, 10.34, 12.97], [13.07, 6.84, 4.74], [2.25, 12.64, 10.68], [6.28, 10.63, 10.06], [6.98, 14.51, 7.02]], "Se": [[0.74, 11.77, 2.6], [8.85, 12.82, 10.4], [1.91, 2.24, 5.83], [12.23, 5.5, 1.12], [0.91, 5.97, 5.26], [13.86, 8.5, 2.96], [3.19, 2.74, 2.48], [0.06, 0.94, 2.96], [3.14, 5.35, 11.42], [9.68, 10.18, 7.7], [10.88, 13.28, 3.05], [13.57, 14.11, 0.17], [9.74, 1.34, 4.81], [12.27, 13.3, 8.75], [0.45, 7.96, 10.8], [10.37, 8.74, 4.48], [13.95, 1.95, 8.78], [1.66, 12.96, 8.18], [13.48, 4.59, 11.66]], "Te": [[9.73, 5.06, 12.6], [12.78, 3.41, 5.24], [12.47, 8.4, 13.78], [5.01, 5.7, 0.46], [4.28, 1.85, 13.33], [5.93, 11.8, 6.92], [2.4, 8.98, 7.27], [4.99, 13.89, 10.71], [13.46, 10.79, 6.14], [3.84, 14.09, 3.57], [0.93, 6.22, 0.23], [4.29, 0.51, 7.5], [7.13, 0.3, 2.19], [10.18, 12.07, 13.94], [8.89, 8.17, 0.65], [3.21, 8.84, 2.46], [11.74, 10.22, 10.51], [4.52, 5.17, 6.4], [8.57, 1.14, 12.87], [6.68, 11.24, 2.59], [7.14, 3.95, 3.76], [3.02, 12.52, 14.41], [6.71, 6.98, 11.89]]}}, "density": {"method": "The volume that VASP's r²SCAN+rVV10 gave after the learned potential's quench.", "known_error": "It was about 4% under the measured density in 32 chalcogenide glasses and films.", "g_per_cm3": 5.59}, "thermal_conductivity": {"method": "Calculated by the harmonic theory of Allen and Feldman, in r²SCAN+rVV10 without spin, by our plane-wave PAW DFT code. That relaxed the cell's atoms again at its volume, to 0.003 eV/Å, and found its force constants by perturbation theory, at 300 eV and Γ. They were interpolated to 4×4×4 wavevectors. The long-ranged forces of the Born charges are left out in this cell, where the filled and empty levels at that k-point, which may be a defect's, lie within 0.5 eV, and the levels there are smeared by 0.05 eV. A mode's diffusivity sums its couplings to the others by the heat flux, and we gave that sum's delta function a Gaussian's standard deviation of 0.31 meV, which is four spacings of the lower half of the modes. The modes have Bose–Einstein statistics, and the structure is frozen at every temperature. Anharmonicity, the long free paths of sound waves, any electrons' heat and a film's interfaces are left out.", "known_error": "It usually reads low, and it failed its check on changes. For about 35 chalcogenide glasses and films at room temperature, it gave a median of about 0.75 of the measured value, and 0.6 to 1.15 for eight in ten. Most bulk selenides read about 0.7, as did Ge₂Sb₂Te₅, the best-measured film, while one laboratory's films and two Te-rich glasses mostly read high. It followed the changes among bulk Ge–Ga–Se glasses, but among like tellurides it did worse than assuming none. Other temperatures are unchecked, and many such glasses soften or crystallise below 600 K.", "at_300_k_w_per_m_k": 0.151, "along_x_y_and_z_at_300_k_w_per_m_k": [0.15, 0.164, 0.139], "by_temperature_w_per_m_k": {"100 K": 0.141, "150 K": 0.147, "200 K": 0.149, "250 K": 0.15, "300 K": 0.151, "400 K": 0.152, "500 K": 0.152, "600 K": 0.152}}, "notes_on_the_results": {"remarks": ["1 of the 6 melts showed Bragg peaks at first, and ended amorphous only when cooled again, faster."]}, "run_times": ["r²SCAN+rVV10 relaxation, perturbation theory and Allen–Feldman sums in our DFT code (100 atoms): 998 s on 16 vCPUs (AMD EPYC)."]}